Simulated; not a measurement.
{"formula": "Tl3SbS3", "space_group": "R3m", "property": "Seebeck coefficient against doping and temperature", "of": {"carriers": "electrons"}, "method": {"name": "Boltzmann equation at a constant relaxation time, on HSE06's bands with spin–orbit coupling, as our own script fitted them to its levels and r²SCAN's", "program": "The DFT code and BoltzTraP2 26.3.1", "known_error": "In our only tests with gaps over 1 eV in r²SCAN, on three oxides and TiCoSb, whose gaps reach 2.2 eV, it fell short of all 14 measured coefficients, typically by a third."}, "notes": ["BoltzTraP2 interpolated the bands from 290 k-points that symmetry leaves distinct, and misses further points near the edges by about 1 meV.", "Each mass is that of one parabolic band with as many electrons and the same conductivity or Seebeck coefficient.", "The values without an axis are for grains of all orientations side by side.", "While one sign of carrier conducts, the coefficient depends on how the relaxation time changes with energy, and not on its length. The second set of values has scattering in proportion to the density of states, which in doped crystals missed measurements by more, nearly always falling short, and sometimes had the wrong sign.", "Doping only moves the Fermi level in the static crystal's bands, which is crude at 10²¹ per cm³. Phonon drag and polarons are left out, and whether the crystal can be so doped or so heated isn't calculated.", "The remaining notes are on the crystal's structure and ground state.", "The gap in r²SCAN+rVV10 is typically 20 to 30% too narrow, by our tests.", "With spin–orbit coupling a gap in r²SCAN+rVV10 is usually too narrow, so it needn't be nearer the real one than the gap without."], "caution": "Some of these results are doubtful; see the notes after them.", "values": {"net_doping_per_cm3": [1e+18, 1e+19, 1e+20, 1e+21], "seebeck_coefficient_microvolt_per_K": {"300 K": [-470, -276, -112, -33], "600 K": [-576, -379, -197, -66], "900 K": [-640, -442, -252, -96]}, "seebeck_coefficient_with_scattering_by_density_of_states_microvolt_per_K": {"300 K": [-412, -220, -60, -12], "600 K": [-501, -304, -121, -25], "900 K": [-559, -362, -173, -45]}, "seebeck_coefficient_by_axis_microvolt_per_K": {"a": {"300 K": [-467, -273, -108, -21], "600 K": [-565, -368, -184, -47], "900 K": [-623, -426, -234, -78]}, "c": {"300 K": [-473, -279, -119, -44], "600 K": [-590, -393, -213, -82], "900 K": [-660, -462, -272, -111]}}, "conductivity_over_relaxation_time_1e18_per_ohm_m_s": {"300 K": [0.07, 0.69, 6.5, 42], "600 K": [0.061, 0.61, 5.7, 39], "900 K": [0.052, 0.52, 5.0, 37]}, "conductivity_over_relaxation_time_by_axis_1e18_per_ohm_m_s": {"a": {"300 K": [0.064, 0.63, 5.8, 30], "600 K": [0.053, 0.53, 4.9, 27], "900 K": [0.043, 0.42, 4.0, 25]}, "c": {"300 K": [0.083, 0.82, 7.9, 67], "600 K": [0.077, 0.77, 7.5, 64], "900 K": [0.071, 0.71, 7.0, 61]}}, "undoped_seebeck_coefficient_microvolt_per_K": {"900 K": -344}, "undoped_seebeck_coefficient_with_scattering_by_density_of_states_microvolt_per_K": {"900 K": -584}, "undoped_seebeck_coefficient_by_axis_microvolt_per_K": {"a": {"900 K": -334}, "c": {"900 K": -356}}, "undoped_conductivity_over_relaxation_time_1e18_per_ohm_m_s": {"900 K": 0.00059}, "undoped_conductivity_over_relaxation_time_by_axis_1e18_per_ohm_m_s": {"a": {"900 K": 0.00048}, "c": {"900 K": 0.0008}}, "undoped_carriers_of_each_sign_per_cm3": {"900 K": 7600000000000000.0}, "fermi_level_above_the_conduction_band_bottom_eV": {"300 K": [-0.08, -0.01, 0.08, 0.29], "600 K": [-0.21, -0.09, 0.05, 0.28], "900 K": [-0.38, -0.2, -0.01, 0.26]}, "conductivity_mass_in_electron_masses": {"300 K": [0.4, 0.41, 0.43, 0.67], "600 K": [0.46, 0.46, 0.49, 0.72], "900 K": [0.54, 0.54, 0.57, 0.77]}, "seebeck_mass_in_electron_masses": {"300 K": [0.83, 0.84, 0.89, 1.1], "600 K": [0.95, 0.95, 1.0, 1.1], "900 K": [1.0, 1.0, 1.1, 1.1]}, "highest_power_factor_over_relaxation_time_1e10_W_per_m_K2_s": {"300 K": 8.8, "600 K": 25, "900 K": 41}, "doping_at_that_power_factor_per_cm3": {"300 K": 4e+20, "600 K": 3e+20, "900 K": 4e+20}, "seebeck_coefficient_at_that_power_factor_microvolt_per_K": {"300 K": -66, "600 K": -129, "900 K": -152}, "with_a_coefficient_of_at_least_100_microvolt_per_K": {"highest_power_factor_over_relaxation_time_1e10_W_per_m_K2_s": {"300 K": 8.2}, "doping_at_that_power_factor_per_cm3": {"300 K": 1e+20}, "seebeck_coefficient_at_that_power_factor_microvolt_per_K": {"300 K": -101}}, "gap_of_these_bands_eV": 1.58}, "structure": {"cell": {"a": 9.525, "c": 7.39}, "sites": [["Tl", "9b", 0.128, 0.872, 0], ["Sb", "3a", 0, 0, 0.5694], ["S", "9b", 0.13, 0.87, 0.411]], "relaxed_in": "r²SCAN+rVV10", "starting_structure": "a calculated one from the Materials Project"}, "ground_state": {"method": "r²SCAN+rVV10", "program": "dft", "energy_above_hull_meV_per_atom": 0, "magnetic_order": "none"}, "notes_on_the_results": {"notes": ["The bands are r²SCAN's, corrected by a fit to HSE06's own levels at 51 k-points. Near the edges the fit misses a point that is left out of it by about 4 meV, on average.", "The bands have a gap of 1.58 eV, against a gap of 1.32 eV in r²SCAN with spin–orbit coupling.", "Within 0.3 eV of their bottom, the conduction bands have minima at a point near k = (0, 0.31, 0.44) (6 valleys, in one spin–orbit branch) and at a point near k = (0, 0.67, 0.5) (6 valleys, in one spin–orbit branch, 0.19 eV higher). Here k is in the reciprocal axes of the conventional cell. Valleys with a barrier of under 15 meV between them count as one. Where the coupling parts the spins, a valley that is named for a point may lie beside it.", "The undoped values hang on the gap, and the coefficient above all on the assumption that electrons and holes have the same relaxation time. At 900 K they hold only for a perfect crystal, since a real one's defects can outnumber so few carriers. At 900 K the coefficient can be tens of μV/K off, since the sums count no state over 18 kT from the Fermi level. At 300 and 600 K the gap is too wide for the sums to give them.", "The highest power factor is sought among the dopings of 10¹⁷ to 10²¹ per cm³ that give the coefficient the carriers' own sign, and leave the Fermi level within 0.5 eV of the gap. At 300 K its coefficient is under 100 μV/K in size, so the carriers' own conduction of heat would leave a poor thermoelectric."]}, "run_times": {"this_property": ["r²SCAN single point, 2 runs (7 atoms): 7 s (54 k-points) and 9 s (6×6×6 k-mesh) on 4 vCPUs (AMD EPYC).", "r²SCAN single point with band energies, 3 runs (7 atoms, 54 k-points): from 7 s (bands at 12 k-points) to 13 s (bands at 62 k-points) on 4 vCPUs (AMD EPYC), summing to 32 s.", "r²SCAN+SOC single point with band energies, 3 runs (7 atoms, 54 k-points): from 14 s (bands at 32 k-points) to 39 s (bands at 153 k-points) on 16 vCPUs (Intel Xeon), summing to 88 s.", "r²SCAN+SOC single point with band energies, 2 runs (7 atoms, 54 k-points): 18 s (bands at 6 k-points) and 34 s (bands at 12 k-points) on 4 vCPUs (Intel Xeon).", "Gaussian-process model of a hybrid's correction to the bands, 3 runs: 2 s each on 4 vCPUs (AMD EPYC), summing to 6 s.", "HSE06+SOC single point with band energies, 2 runs (7 atoms, 3×3×3 k-mesh, light settings): 3.0 min (bands at 20 k-points) and 4.8 min (bands at 25 k-points) on 16 vCPUs (Intel Xeon).", "BoltzTraP2, band interpolation and Boltzmann transport (7 atoms, 14 bands, 290 irreducible k-points): 5 s on 4 vCPUs (AMD EPYC).", "BoltzTraP2, band interpolation and search for valleys (7 atoms, 14 bands, 290 irreducible k-points): 3 s on 4 vCPUs (AMD EPYC).", "Together these used 2.6 vCPU-hours."]}}